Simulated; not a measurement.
{"film": "amorphous InGaZnO₄ (cooled at 3 K/ps)", "defect": "an oxygen vacancy", "series": "Oxygen vacancies in amorphous InGaZnO₄ (cooled at 3 K/ps), from site to site", "method": "Plane-wave PAW DFT in our DFT code, at the one k-point (¼, ¼, ¼) and at the film's own fixed lattice. r²SCAN found the structures, with the middle of a smooth cutoff at 330 eV in the searches and then at 540 eV. HSE06, DD-PBE0 and HISS are single points at those structures, at 510 eV. DD-PBE0 has 1/ε∞ = 0.275 of exact exchange, by the film's calculated ε∞, and HISS is a double range-separated hybrid. An even number of electrons was relaxed without spin, and then tested for a lower magnetic state in r²SCAN, but in the hybrids only at saddles with a narrow gap. \"HSE06, relaxed\" is no single point, but has each structure converged again in HSE06. At each charge DFT relaxed starting structures about the site, and for a full shell that stayed there a learned potential proposed more. The lowest form at the site was taken, which needn't be the lowest in the cell. Where hops were searched, it then settled, step by step, into any lower minimum that it reaches with its electrons kept, either over less than 0.2 eV or, if that minimum is no hop away, by a way no higher than its lowest hop. Values are for the settled form unless they say otherwise. A vacancy lies at that O site of the perfect film which is left over when all O are matched to those by the least movement, so it can move while trapped electrons stay on some of the same metals. An ionised one often settles at another site, and its main level then includes that move. Annealing, which wasn't done, would let an ionised one find lower sites and the glass close up further about it, and so raise its levels. A formation energy has the Fermi level at the conduction edge, counts O from ½O₂ and H from ½H₂ at rest, and has Kumagai and Oba's correction for a charge's images. A level (q/q′) is the Fermi level at which those charges tie. Levels are counted from the same method's conduction edge in the perfect cell, with its atoms at rest, so a negative one is in the gap and a positive one in the band. That edge is at Γ, from a 2×2×2 mesh. Electrons that spread over more than a quarter of the atoms are the band's, and give no value. Atoms' shares and charges, lengths and harmonic wavenumbers are r²SCAN's. A free energy adds the ideal gas and three modes for each atom that comes or goes, and no other change in the film's vibrations or edges. To see whether the glass itself had relaxed, each full shell's form was undone, with any missing O put back in the best of up to 25 holes. A form one hop away wasn't, and may include such a gain. It's the end of one of the lowest few hops, and others may end lower. In, Ga and Zn count as bonded to O within 2.65, 2.35 and 2.5 Å, and to H within 2.45, 2.2 and 2.25. A bond to O is broken or made if it passes that by 0.15 Å on both sides. Coordinates are in Å from the O, the vacant site, the H or the middle of two H.", "film's_making": "The film is modelled by 8 cubic, periodic and stoichiometric cells of 168 atoms, with no surface and no hydrogen of their own. A learned potential cooled each from a melt, at 3 K/ps from 1,900 to 700 K, at no pressure. r²SCAN relaxed the cells to zero pressure, though a cube keeps a shear stress of about 1 GPa, and aged them: it put a vacancy (neutral, and +2) or a proton at each O, or a hydride beside each metal atom, relaxed, undid that and relaxed again, and kept any form that was over 0.04 eV lower with no O–O or metal–metal bond. A wider search can still find lower ones. A sputtered or ALD film isn't made so, and its structure may differ.", "known_errors": "At 34 sites r²SCAN's search was repeated with twice the effort and another seed. Of their 60 forms, 49 kept their energy within 0.05 eV. Seven came out lower, by up to 0.4 eV (about 30% of r²SCAN's gap), and four higher, by up to 0.75. Forms in five compositions were relaxed again in cells eight times as large, in r²SCAN at the lower cutoff and with no new search. Some bare vacancies then gave their electrons to the band, and fell by 0.4 to 1.5 eV (30% of r²SCAN's gap or more), so the small cell can hold forms that a film wouldn't. They were all three neutral ones whose filled level lay within 0.3 eV of the conduction edge, three of 13 from there to 0.7, and seven of nine at +1 within 0.6, but none of 13 deeper forms. With electrons kept at the defect, 39 levels moved by 0.05 eV (root mean square; 4% of that gap), and 81 formation energies by 0.06, but 20 others, in which more than five atoms move over 0.5 Å, by 0.18 (15%). At the same structures, 16 r²SCAN levels differed in VASP by 0.04 eV, and 40 formation energies by 0.07 (root mean squares; 3 and 5% of the gap). From each method's conduction edge, 29 levels lay on average 0.57 eV higher in r²SCAN than in the RPA with G₀W₀'s edge, and 0.40 higher in HSE06 (19 and 14% of G₀W₀'s gap). DD-PBE0's and HISS's differed from the RPA's by 2 and 5% of it (root mean squares), though their gaps are 17% wider. Where the ionised vacancy barely stays at its site, how far it settles depends on the search. ", "lab_check": "We found no measured thermodynamic level or formation energy of this defect in an amorphous film, so those and their trends with composition are unchecked. In crystalline ZnO, each method makes the vacancy deep, with no stable +1 charge, as is observed. Its filled level's depth there was 32% (1.0 eV) less than its absorption peak's energy in HSE06, which misses our bar of 0.8 eV, and 9 to 11% less in DD-PBE0 and HISS. With no bar set, 53 neutral vacancies' filled levels in amorphous InGaZnO₄ were compared with the mean optical depths of states in two sorts of transistor, which were put down to vacancies only by comparison with DFT. On average HSE06's were 17 and 31% too shallow, DD-PBE0's 36 and 13% too deep, and HISS's within 15%. HSE06's gap of amorphous InGaZnO₄ is 21% under measured ones, and DD-PBE0's and HISS's are 8 to 9% over.", "cell": {"atoms": "In24 Ga24 Zn24 O96", "side_Å": 12.85, "film's_density_g/cm³": 5.88}, "site": "cell 3, site 111 (InGaZn2), an O that was chosen at random, apart from its cell's others", "that_O_in_the_perfect_film": {"its_metals_(and_how_many_O_each_has)": "Ga at 1.90 Å (5 O), Zn at 1.92 Å (4 O), Zn at 2.01 Å (4 O), In at 2.30 Å (6 O)", "Bader_charge_e": -1.31, "electron's_potential_energy_over_the_mean_at_O_eV": -0.24, "atoms_within_3.5_Å_xyz": "O 0.00 0.00 0.00; Ga -0.02 1.40 -1.28; Zn 1.66 -0.65 0.73; Zn -0.49 -1.28 -1.47; In -1.41 -1.17 1.38; O -1.53 0.39 -2.19; O 1.70 -2.19 -0.55; O -1.62 -2.37 -0.40; O 1.13 2.68 -0.50; O -2.75 0.76 0.79; O -0.55 -0.11 2.96; O 3.14 0.42 -0.18; O 1.01 0.94 -2.87; O -1.43 2.66 -1.03; Ga 2.51 2.05 0.48; Zn 0.10 1.65 2.86; Ga -2.94 1.04 -1.11; O 2.21 -1.14 2.45"}, "cell's_gap_eV": {"r²SCAN": 1.47, "HSE06": 2.58, "DD-PBE0": 3.52, "HISS": 3.5, "HSE06, relaxed": 2.67}, "calculated_static_permittivity_in_the_correction": 12.8, "charges": [{"charge": "+2", "starting_structures": "29, of which 1 went to another place or bonding", "film's_change": {"furthest_move": "O by 1.11 Å", "move_over_0.5_Å": "16 O, 3 In, 2 Ga and 3 Zn", "bonds_broken": "5 In–O, 4 Ga–O and 3 Zn–O", "bonds_made": "5 In–O, 2 Ga–O and 6 Zn–O"}, "atoms_within_3.5_Å_xyz": "Zn 1.37 -0.55 1.00; Zn -0.28 -1.17 -1.35; O -1.08 0.57 -1.80; O -0.17 -0.37 2.26; O 1.35 -1.97 -0.41; O 2.45 0.45 -0.24; Ga 0.03 2.14 -1.65; O -1.71 -2.08 -0.44; In -1.23 -2.23 1.57; Zn -0.10 1.59 2.59; Ga -2.81 1.00 -0.96; O -2.98 0.93 0.90; Ga 2.43 2.11 0.48; O 1.22 3.01 -0.53; O -1.41 2.90 -0.75; O 1.86 1.89 2.22", "formation_energy_eV": {"r²SCAN": 3.34, "HSE06": 3.46, "DD-PBE0": 4.27, "HISS": 4.28, "HSE06, relaxed": 3.46}, "of_which_the_images'_correction_in_r²SCAN_eV": 0.45, "a_lower_form_one_hop_away": {"hop": "the vacancy moves", "barrier_in_r²SCAN_eV": 0.72, "formation_energy_eV": {"r²SCAN": 2.75, "HSE06": 2.9, "DD-PBE0": 3.72, "HISS": 3.83, "HSE06, relaxed": 2.95}}}, {"charge": "+1", "starting_structures": "5, of which 5 gave electrons to the conduction band", "no_form": "r²SCAN found none here, and the hybrids weren't tried."}, {"charge": "0", "starting_structures": "35, of which 8 gave electrons to the conduction band", "trapped_electrons": {"of_the_highest_filled_level": "Zn with 3 O has 18% (and gains 0.54 e), In with 5 O has 11% (and gains 0.37 e), Zn with 4 O has 10% (and gains 0.22 e)", "closest_of_those_metals": "Zn–Zn at 2.51 Å, against 3.14 in the perfect film"}, "film's_change": {"furthest_move": "O by 1.77 Å", "move_over_0.5_Å": "12 O, 2 In, 2 Ga and 4 Zn", "bonds_broken": "3 In–O, 3 Ga–O and 4 Zn–O", "bonds_made": "5 In–O, 1 Ga–O and 4 Zn–O"}, "atoms_within_3.5_Å_xyz": "Zn 1.15 -0.54 0.67; Zn -0.38 -1.15 -1.23; In -1.28 -1.24 1.47; O -1.19 0.56 -2.05; O 2.62 0.41 -0.19; Ga 0.08 2.03 -1.73; O 1.69 -2.15 -0.45; O -1.68 -2.33 -0.43; O -2.73 0.81 0.86; Ga -2.81 0.92 -1.06; O -1.37 2.81 -0.77; Ga 2.44 2.07 0.49; O 1.26 2.92 -0.60; O -0.61 -0.11 3.21; O 2.03 -1.06 2.34; Zn -0.02 1.64 2.88", "trapped_electrons'_Kohn–Sham_level_eV": {"r²SCAN": -0.47, "HSE06": -1.02, "DD-PBE0": -1.84, "HISS": -1.5, "HSE06, relaxed": -1.02}, "formation_energy_eV": {"r²SCAN": 3.85, "HSE06": 3.64, "DD-PBE0": 3.69, "HISS": 3.95, "HSE06, relaxed": 3.6}}], "level_(+2/0)_from_the_conduction_edge_eV": {"r²SCAN": 0.25, "HSE06": 0.09, "DD-PBE0": -0.29, "HISS": -0.16, "HSE06, relaxed": 0.07}, "that_level_with_the_lower_forms_one_hop_away_eV": {"r²SCAN": 0.55, "HSE06": 0.37, "DD-PBE0": -0.01, "HISS": 0.06, "HSE06, relaxed": 0.32}, "stable_charge_at_the_conduction_edge,_before_any_hop": {"r²SCAN": "+2", "HSE06": "+2", "DD-PBE0": "0", "HISS": "0", "HSE06, relaxed": "+2"}, "those_methods_agree_on_it": false, "repeats": [{"method": "Exact exchange with RPA correlation in our DFT code, on r²SCAN's orbitals, with a screening cutoff of 200 eV and at the same k-point and structures. The program warns of so coarse a mesh, but in one InGaZnO₄ cell a 2×2×2 one moved a level and two barriers by under 0.01 eV (about 1% of a barrier). The gap and the edge are G₀W₀'s, on r²SCAN, with a 2×2×2 mesh and a screening cutoff of 100 eV, and the images' correction is r²SCAN's.", "cell's_gap_eV": 3.08, "level_(+2/0)_from_the_conduction_edge_eV": -0.2}], "notes": ["At charge +2, the film doesn't go back once the defect is undone, but in r²SCAN stays 0.10 eV over where it began.", "At charge 0, the film doesn't go back once the defect is undone, but in r²SCAN stays 0.50 eV over where it began.", "In HISS, the other charge is the stable one after that hop."], "note_on_the_runs": "A run of rough relaxations has up to four, with the time of all and the steps of the longest.", "run_times": ["rough r²SCAN relaxations of a search, in our DFT code, 43 runs (167 to 168 atoms): 49 to 607 s each on 8 vCPUs (AMD EPYC, Intel Xeon).", "relaxations with a learned potential, and not DFT, 2 runs (167 atoms): 4 to 5 s each on one shared H100.", "r²SCAN relaxation and single point, in our DFT code, 5 runs (167 to 168 atoms): 168 to 202 s each on 8 vCPUs (AMD EPYC).", "single points in HSE06, DD-PBE0, HISS, with the search for lower states, in our DFT code, 3 runs (167 to 168 atoms): 37 to 42 s each on one H200.", "HSE06 relaxation and single point, in our DFT code, 3 runs (167 to 168 atoms): 22 to 24 s each on one H200.", "rough r²SCAN relaxations of a search, in our DFT code, 2 runs (167 atoms): 331 to 393 s each on 4 vCPUs (AMD EPYC).", "the molecule O₂ in each method, in our DFT code (2 atoms): 256 s on 8 vCPUs (AMD EPYC).", "r²SCAN force constants by finite differences, in our DFT code (168 atoms): 185 s on 8 vCPUs (AMD EPYC).", "single point with r²SCAN, then GW, in our DFT code (168 atoms): 36 s on one H200.", "single point with r²SCAN, then the RPA, in our DFT code, 2 runs (167 atoms): 84 to 89 s each on one H200.", "single points in r²SCAN, HSE06, DD-PBE0, HISS, with the search for lower states, in our DFT code (168 atoms): 117 s on one H200.", "single points in HSE06, with the search for lower states, in our DFT code (168 atoms): 40 s on one H200."]}